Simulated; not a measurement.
{"formula": "Cu2AsF6", "space_group": "C2/c", "property": "electric field gradients and quadrupole couplings", "method": {"name": "r²SCAN+U+rVV10 (U = 3 eV on Cu)", "program": "dft", "known_error": "In our tests on 74 crystals, none a known magnet or with a U, 83 quadrupole couplings lay typically 10% from the measured ones, but small ones can be far off, and in four salts with nearly degenerate d orbitals Fe's Mössbauer splittings were mostly 1.6 to 3 times too large."}, "notes": ["The gradients are for atoms at rest. Vzz is the tensor's principal value of largest size. A coupling is the size of eQVzz/h, for the isotope's tabulated quadrupole moment Q (Stone, IAEA, INDC(NDS)-0833, 2021). A site's number counts its element's sites in the structure's order.", "The gradients are those of the magnetic state, whose order, uneven filling of the orbitals or slight distortion can give a site a gradient or an asymmetry that the structure's symmetry forbids. Where it makes a site's atoms differ, the largest is given. An NQR line leaves out the hyperfine field of that order, which would split it.", "The remaining notes are on the crystal's structure and ground state.", "r²SCAN+U+rVV10 can choose the wrong magnetic order, or give one to a crystal that really has none."], "caution": "Some of these results are doubtful; see the notes after them.", "values": {"sites": {"Cu": {"Vzz_1e21_V_per_m2": -9.08, "asymmetry": 0.03, "Vzz_axis": "along b", "isotope": "63Cu", "quadrupole_coupling_size_MHz": 48.3, "highest_NQR_line_MHz": 24.2}, "As": {"Vzz_1e21_V_per_m2": -25.6, "asymmetry": 0.14, "isotope": "75As", "quadrupole_coupling_size_MHz": 192, "highest_NQR_line_MHz": 96.5}, "F1": {"Vzz_1e21_V_per_m2": 18.2, "asymmetry": 0.09}, "F2": {"Vzz_1e21_V_per_m2": -6.56, "asymmetry": 0.64}, "F3": {"Vzz_1e21_V_per_m2": 13.5, "asymmetry": 0.25}}}, "structure": {"cell": {"a": 10.035, "b": 12.276, "c": 4.245, "beta": 114.56}, "sites": [["Cu", "8f", 0.1172, 0.1025, 0.1138], ["As", "4e", 0, 0.3885, 0.25], ["F", "8f", 0.0847, 0.2892, 0.1054], ["F", "8f", 0.0993, 0.0909, 0.5974], ["F", "8f", 0.1726, 0.385, 0.6909]], "relaxed_in": "r²SCAN+U+rVV10 (U = 3 eV on Cu)", "starting_structure": "a calculated one from the Alexandria database"}, "ground_state": {"method": "r²SCAN+U+rVV10", "program": "dft", "energy_above_hull_meV_per_atom": 144, "magnetic_order": "ferromagnetic", "kind_of_order_is_decided_in_this_method": false}, "notes_on_the_results": {"notes": ["Among the atoms of Cu, Vzz lies along 2 different directions.", "By Löwdin's projections, Cu's d orbitals hold 9.54 electrons, and dxy + dx²−y² − (dxz + dyz)/2 − dz² is −0.39, with z along the axis of Vzz. These counts move charge from anions to cations, so they compare only between sites with like neighbours, and to about 0.03 electron. A positive imbalance makes Vzz more positive, but uneven p orbitals, which aren't counted, often outweigh it.", "At As, F1, F2 and F3, a coarser mesh of k-points may change the gradient by up to a quarter, or by 0.04 × 10²¹ V/m² where it is small.", "The remaining notes are on the crystal's structure and ground state.", "The lowest calculated mixture of competing phases rests on the fitted energy of Cu, with which that metal's compounds are usually off by 0.1 eV for each of its atoms, and seldom by over 0.3. Alloys and other metal-rich compounds of Cu are left out in r²SCAN+U+rVV10, and one of them might lower the mixture.", "The magnetic order is undecided, since the lowest states are too close to rank with confidence.", "The electrons with a U may settle in several states, and this is the lowest that a search found in this cell.", "The crystal comes out as a metal with its U, which suits insulators: a U favours moments, and an order of charges or orbitals that would open a gap can be missed."]}, "run_times": {"this_property": ["r²SCAN+U+rVV10 single point with electric field gradients, 2 runs (18 atoms, spin-polarised): 90 s (384 k-points) and 2.4 min (864 k-points) on 16 vCPUs (AMD EPYC).", "r²SCAN+U+rVV10 single point (18 atoms, 384 k-points, spin-polarised): 97 s on 16 vCPUs (AMD EPYC).", "Together these used 89 vCPU-minutes."]}}